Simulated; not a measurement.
{"formula": "HfPdSn", "space_group": "F-43m", "property": "barrier to an atom's migration", "of": {"atom": "Hf", "mechanism": "vacancy", "path": "the easiest"}, "method": {"name": "r²SCAN in a supercell, on paths from nudged elastic bands in the learned potential PET-MAD", "program": "The DFT code, with UPET 0.3.1 and ASE 3.30 for the paths", "known_error": ""}, "notes": ["The barrier is the least energy, above the lowest form of one isolated vacancy, at which the hops that were found join into an endless path. The energy to make the vacancy, its binding to other defects, and zero-point motion are left out.", "The supercell has 48 atoms and repeats every 11.0 Å, with the crystal's lattice held. The supercell is neutral, but its vacancy may pass charge to the crystal's bands, and a real one may be charged.", "The potential's own figures and the size corrections come from structures that the learned potential PET-MAD relaxed and DFT didn't. The potential was trained on r²SCAN.", "Each energy has its own size correction, for the strain between the defect and its periodic copies, which the potential finds in a cell of 192 atoms.", "For such a defect a potential can be much farther from DFT than for a simple ion in a salt.", "The search follows a limited number of forms and hops, and can miss a lower path.", "Fixed settings of the search for hops, unless a run says otherwise: BFGS relaxes the defect's forms to 0.015 eV/Å or for 150 steps, whichever comes first. Each hop is first relaxed halfway along, in up to 5 of the roomiest ways past the atoms in between. Only hops that may bear on a barrier, and a few more, get a band, by one of those ways. Another way gets one only if its middle lies below that band's top, so a lower way can be missed. A band starts with 5 to 9 images between its ends, and has springs of 1 eV/Å² and the improved tangent. FIRE moves it to 0.3 eV/Å or for 25 steps, and then, with its top image climbing and looser limits for the others, to 0.04 eV/Å or for 80 steps. A band that passes a resting place is split there. A top image that hasn't settled is then moved on its own, by BFGS. A hop is given up if its ends relax to other places, if over 0.12 eV/Å is left on its top image, or if an atom jumps over 2.2 Å between images. In a larger cell BFGS relaxes each form and saddle to 0.01 eV/Å or for 110 steps, with a saddle kept from moving along its unstable mode, or along its band if none is found. It counts as lost there if its fastest atom's distance to one of its 4 nearest neighbours changes by over 0.3 Å. Any band still running 120 minutes into the search is stopped, and so is any relaxation at 180 minutes.", "Fixed settings of the denser bands in PET-MAD: up to 12 hops that still have no saddle, and may decide the easiest path or the barrier that was asked for, get such bands from two starts, and keep the lower. Those have 7 to 35 images between their ends, whatever number the run has set, and springs of 5 eV/Å². FIRE moves them whole for up to 250 steps, and only then do their top images climb, by BFGS. They are given up 220 minutes into the search, and in this potential the search's other two limits on time are 180 minutes longer than usual.", "Fixed settings of DFT's correction of a hop: it takes up to 10 quasi-Newton steps, which start from the potential's force constants and move no atom over 0.2 Å. They end once the next is predicted to change the energy by under 0.02 eV, or 0.06 after the last that is allowed, and that change is added. A saddle whose first forces reach 0.15 eV/Å (rms) is also tested by a step off it, if any step is left.", "The values leave out spin–orbit coupling.", "The remaining notes are on the crystal's structure and ground state.", "In an intermetallic compound, boride, carbide or silicide of a transition metal, the gap in r²SCAN can be too wide as well as too narrow."], "caution": "Some of these results are doubtful; see the notes after them.", "values": {"barrier_by_its_own_sites_alone_eV": 2.61, "path_crosses_the_crystal": "in all three directions", "hops_calculated_in_DFT": [{"between": "two Hf sites", "length_Å": 4.47, "direction": "along ⟨110⟩", "saddle_above_the_lowest_form_eV": 2.61}], "neighbours_of_the_moving_atom": {"at_the_limiting_saddle": "3 Pd at 2.63 to 2.75 Å and 3 Sn at 2.76 to 2.84 Å", "nearest_other_atom_there": "Hf at 3.27 Å", "nearest_Pd_there_had_they_not_moved": "2.60 to 2.76 Å", "nearest_Pd_when_it_is_on_its_lattice_site": "4 at 2.74 Å"}, "size_correction_in_the_barrier_eV": -0.05, "by_the_learned_potential_alone": {"barrier_by_its_own_sites_alone_eV": 2.81, "energies_along_the_limiting_hop_without_size_correction_eV": [0.0, 0.8, 2.25, 2.85, 2.72, 2.55, 2.71, 2.86, 2.28, 0.82, 0.0], "limiting_hop_bows_by_Å": 1.2}}, "structure": {"cell": {"a": 6.323}, "sites": [["Hf", "4a", 0, 0, 0], ["Pd", "4c", 0.25, 0.25, 0.25], ["Sn", "4b", 0.5, 0.5, 0.5]], "relaxed_in": "r²SCAN", "starting_structure": "a measured one from the Crystallography Open Database"}, "ground_state": {"method": "r²SCAN", "program": "dft", "energy_above_hull_meV_per_atom": 0, "magnetic_order": "none"}, "notes_on_the_results": {"notes": ["Only hops between Hf's own sites were tried, and the limiting one is 4.47 Å long, while Sn has like sites 3.16 Å from them. A path by way of those is probably lower, so this needn't be Hf's real barrier. In three zinc-blende alloys, an ion's barrier by such long hops was 1.7 to 2.3 times that by short ones, at a composition where it had most of the sites.", "For the vacancy, DFT's energy is that of a structure which the potential relaxed and DFT didn't, since DFT's forces on it were already small.", "In the potential, and before any correction for the cell's size, the limiting hop has a resting place on the way, 0.31 eV below the saddle.", "With the vacancy at rest the supercell has an empty level that is no higher than the top of the crystal's valence band, so the vacancy itself is probably charged.", "The vacancy and the saddle were both started with a spin, and ended with none.", "On the potential's vacancy and saddle, r²SCAN found forces of 0.07 eV/Å (rms). Relaxing the saddle in r²SCAN moved atoms by up to 0.08 Å. That took 1 step for the saddle.", "Of 2 candidate hops, the potential has a finished band for 1. Those with no finished band include one of 6.32 Å along ⟨100⟩, whose roughly relaxed middle lies at 3.74 eV.", "In the supercell the potential has 2.86 eV for the saddle that limits its own easiest path, and on the same structures, with no atom moved, a second potential, PET-OMat, has 2.54 eV."]}, "run_times": {"this_property": ["The learned potential PET-MAD, relaxations and nudged elastic bands for a vacancy's hops, then single points of the smaller cell in PET-OMat (47 atoms, at least 1 path, minima and saddles relaxed again with 191 atoms): 7.2 min on 16 vCPUs (AMD EPYC).", "The learned potential PET-MAD, finite-difference Hessian to precondition DFT's steps, 2 runs (47 atoms): 31 to 34 s each on 4 vCPUs (AMD EPYC).", "r²SCAN single point (47 atoms, 2×2×2 k-mesh, spin-polarised): 67 s on 4 vCPUs (AMD EPYC).", "r²SCAN single point, 2 runs (47 atoms, 2×2×2 k-mesh, spin-polarised): 42 to 47 s each on 16 vCPUs (AMD EPYC).", "Together these used 2.5 vCPU-hours."]}}